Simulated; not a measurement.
{"material": "amorphous Y₀.₇Al₀.₃O₁.₀₉N₀.₂₇ on GaSb", "family": "amorphous insulators on silicon, germanium and other cubic channels", "design": {"channel": "GaSb", "host": "Y", "guest": "Al", "share": 0.3, "nitrogen": 0.2}, "what": "one periodic stack of amorphous Y₀.₇Al₀.₃O₁.₀₉N₀.₂₇ and GaSb(001), with two interfaces", "formula": "Al21Ga48Y48N21O84Sb40", "method": "A stack is periodic, with two abrupt interfaces on GaSb(001), and has no native oxide, interlayer, hydrogen or fixed charge. Both of the channel's faces end in Ga. The insulator has just enough extra anions to take the electrons of the faces' cut bonds. The insulator was melted and quenched between the faces by the learned potential PET-MAD, with every mass set to 25 u, under restraints that keep the channel whole, its back bonds free of anions, the anions apart and the film unpolarised. Then r²SCAN relaxed it for up to about eight steps at one k-point, with the channel's inner planes held, and lined up the two sides by the potentials at their atoms. The insulator's edges are medians over 6 cells of the glass alone, which PET-MAD quenched and r²SCAN relaxed. They are from PBE0 with 1/ε∞ of exact exchange, in one snapshot of PET-MAD's zero-point and 300 K vibrations. The channel's edges are HSE06's at r²SCAN's lattice, with the valence edge raised as spin–orbit coupling raises r²SCAN's. The code is our DFT code, but for the channel's lattice and spin–orbit shift and the glass's ε∞, which are VASP's.", "check_against_measurements": {"summary": "This method failed its check, against internal photoemission from one group on 12 channels and photoemission from seven groups on silicon. Between channels, a change in the insulator's conduction edge over the channel's valence edge was 0.68 eV off (root mean square), where 0.5 was allowed and predicting no change gives 0.70. A change of insulator was 0.69 eV off for electrons, against 0.64, and 0.87 for holes, against 0.92. Without silica, both were about twice as far off as predicting no change. Against internal photoemission, the conduction edges of insulators other than silica lay 0.5 eV too low on silicon, on average, and 0.5 eV too high on germanium. Barriers for holes were 0.7 eV too high on average, and Al₂O₃'s and HfO₂'s on silicon 0.9 to 2.3 eV too high. Nine of the alloy channels weren't compared, SiGe among them. The channel's gap, which the barrier for electrons subtracts, is unchecked, as are the density, the permittivity and the bonds.", "properties": {}}, "caveats": ["The potential feels no long-range field, and it sets where the ions near the interface end up, and so the interface's dipole. Melting eight pairs again in r²SCAN moved their mean barriers by up to 0.7 eV, and the standard errors leave that out.", "A stack has a gap if r²SCAN gives it over 0.3 eV at its one k-point. The others are averaged in, and the mean is unsound if they are the majority.", "By our own rule, a cell is partly crystallised if its cations' strongest Bragg peak is over half a perfect crystal's. Glassy ones have 0.15 to 0.4 of it, and some lie between.", "The hybrid's gaps of these glasses can miss those of real films by about 2 eV either way. Silica's is 9.9 eV against a measured 8.9 (Afanas'ev and Stesmans, 2000)."], "this_stack": {"electron_barrier_ev": 1.741, "hole_barrier_ev": 2.202, "r2scan_gap_at_one_k_point_ev": 0.447}, "mean_of_all_stacks": {"electron_barrier_ev": 1.93, "hole_barrier_ev": 2.015, "percent_with_a_gap": 100.0}, "partly_crystallised": false, "strongest_bragg_peak_of_the_cations": 0.146, "mean_atom_of_the_channel_faces": {"bonds_to_insulator_anions": 1.812, "bonds_to_insulator_cations": 0.125, "bonds_along_the_face": 0.0, "share_with_under_four_bonds": 0.125}, "largest_force_left_ev_angstrom": 0.201, "quench_ps": 13.8, "structure_from_learned_potential": {"lattice_angstrom": [[12.272, 0.0, 0.0], [0.0, 12.272, 0.0], [0.0, 0.0, 34.343]], "sites_fractional": [["Ga", 0.0096, 0.0414, 0.4521], ["Ga", 0.2026, 0.2357, 0.4368], ["Ga", 0.9412, 0.461, 0.4346], ["Ga", 0.2998, 0.7559, 0.4562], ["Ga", 0.4467, 0.9954, 0.4692], ["Ga", 0.7733, 0.2698, 0.445], ["Ga", 0.5217, 0.5015, 0.4448], ["Ga", 0.6833, 0.731, 0.4445], ["Sb", 0.1131, 0.3901, 0.3971], ["Sb", 0.3706, 0.1214, 0.4059], ["Sb", 0.131, 0.8773, 0.4125], ["Sb", 0.3842, 0.6253, 0.403], ["Sb", 0.6313, 0.3717, 0.3995], ["Sb", 0.875, 0.1239, 0.3996], ["Sb", 0.6004, 0.892, 0.4039], ["Sb", 0.8615, 0.6403, 0.4056], ["Ga", 0.9972, 0.2484, 0.3553], ["Ga", 0.2497, 0.9981, 0.3598], ["Ga", 0.0071, 0.7587, 0.3605], ["Ga", 0.2553, 0.5076, 0.3565], ["Ga", 0.4952, 0.2447, 0.3586], ["Ga", 0.7448, 0.9945, 0.3576], ["Ga", 0.5014, 0.7532, 0.3567], ["Ga", 0.7521, 0.5036, 0.357], ["Sb", 0.125, 0.125, 0.3127], ["Sb", 0.375, 0.375, 0.3127], ["Sb", 0.125, 0.625, 0.3127], ["Sb", 0.375, 0.875, 0.3127], ["Sb", 0.625, 0.125, 0.3127], ["Sb", 0.875, 0.375, 0.3127], ["Sb", 0.625, 0.625, 0.3127], ["Sb", 0.875, 0.875, 0.3127], ["Ga", 0.0, 0.0, 0.268], ["Ga", 0.25, 0.25, 0.268], ["Ga", 0.0, 0.5, 0.268], ["Ga", 0.25, 0.75, 0.268], ["Ga", 0.5, 0.0, 0.268], ["Ga", 0.75, 0.25, 0.268], ["Ga", 0.5, 0.5, 0.268], ["Ga", 0.75, 0.75, 0.268], ["Sb", 0.125, 0.375, 0.2233], ["Sb", 0.375, 0.125, 0.2233], ["Sb", 0.125, 0.875, 0.2233], ["Sb", 0.375, 0.625, 0.2233], ["Sb", 0.625, 0.375, 0.2233], ["Sb", 0.875, 0.125, 0.2233], ["Sb", 0.625, 0.875, 0.2233], ["Sb", 0.875, 0.625, 0.2233], ["Ga", 0.0, 0.25, 0.1787], ["Ga", 0.25, 0.0, 0.1787], ["Ga", 0.0, 0.75, 0.1787], ["Ga", 0.25, 0.5, 0.1787], ["Ga", 0.5, 0.25, 0.1787], ["Ga", 0.75, 0.0, 0.1787], ["Ga", 0.5, 0.75, 0.1787], ["Ga", 0.75, 0.5, 0.1787], ["Sb", 0.125, 0.125, 0.134], ["Sb", 0.375, 0.375, 0.134], ["Sb", 0.125, 0.625, 0.134], ["Sb", 0.375, 0.875, 0.134], ["Sb", 0.625, 0.125, 0.134], ["Sb", 0.875, 0.375, 0.134], ["Sb", 0.625, 0.625, 0.134], ["Sb", 0.875, 0.875, 0.134], ["Ga", 0.998, 0.0031, 0.0873], ["Ga", 0.2573, 0.2507, 0.0874], ["Ga", 0.0007, 0.4989, 0.0883], ["Ga", 0.2521, 0.7511, 0.0874], ["Ga", 0.5015, 0.0018, 0.0874], ["Ga", 0.7477, 0.2512, 0.0863], ["Ga", 0.4968, 0.4996, 0.0887], ["Ga", 0.7527, 0.7509, 0.0898], ["Sb", 0.1359, 0.3818, 0.0428], ["Sb", 0.3818, 0.1288, 0.0392], ["Sb", 0.1306, 0.8859, 0.0419], ["Sb", 0.3767, 0.625, 0.0417], ["Sb", 0.606, 0.3649, 0.0426], ["Sb", 0.8786, 0.1293, 0.0365], ["Sb", 0.6285, 0.873, 0.0452], ["Sb", 0.8797, 0.6313, 0.0443], ["Ga", 0.0472, 0.2403, 0.9933], ["Ga", 0.2399, 0.0225, 0.9935], ["Ga", 0.9809, 0.7851, 0.0006], ["Ga", 0.2196, 0.5396, 0.9967], ["Ga", 0.5077, 0.2174, 0.9795], ["Ga", 0.7587, 0.9716, 0.9943], ["Ga", 0.5287, 0.7278, 0.9989], ["Ga", 0.7209, 0.5196, 0.0104], ["O", 0.2982, 0.0528, 0.4921], ["O", 0.628, 0.3948, 0.9031], ["O", 0.8769, 0.8826, 0.9827], ["O", 0.7975, 0.1502, 0.7566], ["Y", 0.2827, 0.1639, 0.9257], ["Y", 0.8828, 0.857, 0.9179], ["O", 0.9827, 0.558, 0.8089], ["N", 0.3925, 0.8453, 0.4884], ["O", 0.2027, 0.9915, 0.6511], ["O", 0.7696, 0.1404, 0.8389], ["O", 0.2243, 0.6614, 0.4897], ["Y", 0.9291, 0.1653, 0.6101], ["Y", 0.5308, 0.7152, 0.5226], ["Al", 0.508, 0.7731, 0.6219], ["O", 0.2625, 0.2867, 0.485], ["O", 0.163, 0.8285, 0.8255], ["N", 0.5395, 0.0529, 0.5076], ["Al", 0.1939, 0.3477, 0.7591], ["Al", 0.7657, 0.7979, 0.7859], ["Al", 0.4426, 0.5497, 0.8467], ["O", 0.729, 0.5372, 0.6342], ["N", 0.3238, 0.0023, 0.9493], ["O", 0.9867, 0.5594, 0.7181], ["Al", 0.127, 0.5913, 0.7265], ["Y", 0.0193, 0.4004, 0.9003], ["Al", 0.5193, 0.983, 0.6638], ["O", 0.092, 0.5784, 0.8868], ["Y", 0.6961, 0.3788, 0.5964], ["Al", 0.6285, 0.8442, 0.9258], ["O", 0.6096, 0.3648, 0.755], ["Y", 0.9836, 0.2656, 0.5107], ["N", 0.5689, 0.6168, 0.721], ["Y", 0.9917, 0.5277, 0.5603], ["O", 0.4613, 0.4137, 0.4824], ["N", 0.0951, 0.1606, 0.4703], ["O", 0.2913, 0.8036, 0.9073], ["O", 0.0765, 0.0621, 0.807], ["O", 0.5455, 0.1367, 0.7572], ["O", 0.729, 0.7405, 0.9072], ["O", 0.7697, 0.9582, 0.5515], ["Al", 0.1561, 0.6138, 0.631], ["O", 0.3327, 0.9808, 0.722], ["Y", 0.0377, 0.2608, 0.6903], ["Y", 0.1816, 0.3166, 0.594], ["N", 0.8681, 0.1226, 0.6721], ["O", 0.5805, 0.2296, 0.8568], ["Y", 0.7658, 0.3397, 0.8653], ["Y", 0.7981, 0.7713, 0.5356], ["N", 0.5905, 0.8881, 0.8751], ["Al", 0.2987, 0.9331, 0.5192], ["O", 0.9581, 0.8469, 0.5376], ["Y", 0.6463, 0.5416, 0.7784], ["O", 0.6772, 0.6432, 0.5584], ["O", 0.6433, 0.7512, 0.6408], ["Y", 0.0119, 0.7772, 0.5972], ["N", 0.7218, 0.697, 0.8215], ["Al", 0.9152, 0.9903, 0.545], ["O", 0.9169, 0.1418, 0.5473], ["O", 0.0929, 0.1815, 0.6311], ["O", 0.8379, 0.4437, 0.5613], ["O", 0.1759, 0.8686, 0.53], ["Y", 0.6654, 0.2227, 0.7927], ["Al", 0.7934, 0.2583, 0.6755], ["Y", 0.3113, 0.4464, 0.5108], ["N", 0.2533, 0.5154, 0.607], ["O", 0.624, 0.6142, 0.9845], ["O", 0.8501, 0.8798, 0.6857], ["O", 0.42, 0.4053, 0.8627], ["O", 0.8768, 0.3489, 0.7062], ["O", 0.2135, 0.4844, 0.7431], ["O", 0.2387, 0.2787, 0.7159], ["O", 0.7969, 0.1993, 0.9089], ["O", 0.1184, 0.6955, 0.7616], ["N", 0.5348, 0.2105, 0.5848], ["O", 0.9736, 0.3094, 0.9534], ["N", 0.189, 0.7617, 0.6166], ["Y", 0.51, 0.0083, 0.5699], ["Y", 0.5467, 0.2541, 0.5155], ["O", 0.051, 0.3075, 0.7601], ["O", 0.4027, 0.5976, 0.5474], ["Al", 0.4021, 0.8831, 0.932], ["O", 0.6147, 0.607, 0.4711], ["O", 0.4778, 0.5521, 0.7962], ["O", 0.8237, 0.7606, 0.6001], ["O", 0.6341, 0.17, 0.9589], ["Y", 0.8685, 0.6241, 0.8526], ["Y", 0.2636, 0.8238, 0.6725], ["O", 0.1945, 0.3381, 0.8837], ["Y", 0.7633, 0.9985, 0.7292], ["O", 0.8972, 0.6327, 0.5119], ["O", 0.9056, 0.0001, 0.4893], ["Y", 0.7135, 0.0166, 0.4921], ["Al", 0.7207, 0.6625, 0.6085], ["O", 0.4959, 0.4365, 0.609], ["Y", 0.9222, 0.4379, 0.7681], ["O", 0.2395, 0.3312, 0.8069], ["Y", 0.3074, 0.9297, 0.8585], ["O", 0.5169, 0.8175, 0.5734], ["Y", 0.6599, 0.5599, 0.9237], ["N", 0.6443, 0.2777, 0.6638], ["O", 0.7006, 0.1953, 0.4836], ["Al", 0.5808, 0.1651, 0.6342], ["Y", 0.1657, 0.6898, 0.9271], ["O", 0.7634, 0.4498, 0.9653], ["O", 0.6432, 0.3851, 0.5357], ["O", 0.4365, 0.8714, 0.649], ["O", 0.7742, 0.414, 0.8041], ["Y", 0.9551, 0.7675, 0.7316], ["N", 0.6185, 0.0191, 0.6254], ["O", 0.0835, 0.382, 0.5434], ["O", 0.366, 0.915, 0.7998], ["Y", 0.2285, 0.8601, 0.7633], ["Y", 0.4873, 0.969, 0.7593], ["N", 0.0059, 0.6003, 0.6204], ["N", 0.9681, 0.2623, 0.8575], ["O", 0.1001, 0.8549, 0.7061], ["Y", 0.1327, 0.6455, 0.8275], ["Y", 0.7782, 0.928, 0.6254], ["O", 0.9552, 0.7714, 0.8657], ["O", 0.1702, 0.163, 0.554], ["N", 0.9713, 0.9747, 0.603], ["Y", 0.2778, 0.1145, 0.6873], ["O", 0.4286, 0.441, 0.6987], ["Al", 0.2793, 0.4069, 0.8499], ["Y", 0.9222, 0.4879, 0.6598], ["Al", 0.4285, 0.3085, 0.5985], ["O", 0.1966, 0.6099, 0.6815], ["Y", 0.5189, 0.2765, 0.7142], ["O", 0.4642, 0.12, 0.6689], ["Y", 0.1359, 0.2049, 0.8407], ["O", 0.2891, 0.5506, 0.8394], ["O", 0.331, 0.7498, 0.7303], ["N", 0.5114, 0.8053, 0.9541], ["O", 0.0916, 0.6704, 0.5498], ["O", 0.925, 0.0036, 0.8806], ["N", 0.8688, 0.375, 0.4706], ["O", 0.0225, 0.7635, 0.9487], ["Y", 0.2654, 0.4274, 0.6734], ["Y", 0.0572, 0.751, 0.4976], ["Y", 0.7854, 0.2775, 0.9642], ["O", 0.8497, 0.3219, 0.6299], ["Y", 0.0173, 0.9892, 0.6738], ["O", 0.7891, 0.7, 0.7444], ["Y", 0.169, 0.0121, 0.5906], ["O", 0.3242, 0.2849, 0.6343], ["Y", 0.257, 0.7175, 0.5589], ["Al", 0.215, 0.1617, 0.506], ["O", 0.4577, 0.64, 0.6284], ["Y", 0.636, 0.0784, 0.8929], ["Al", 0.6239, 0.7377, 0.8602], ["O", 0.8497, 0.4808, 0.8887], ["Y", 0.6575, 0.7642, 0.709], ["O", 0.7179, 0.9539, 0.9398], ["Y", 0.9715, 0.1356, 0.7675], ["Y", 0.398, 0.5909, 0.7424], ["O", 0.6578, 0.8768, 0.7659], ["O", 0.0899, 0.3961, 0.6554], ["O", 0.2433, 0.0946, 0.8705], ["N", 0.8896, 0.8927, 0.7749], ["Y", 0.7553, 0.4976, 0.5104], ["N", 0.4839, 0.9504, 0.8879], ["O", 0.1567, 0.1509, 0.9733], ["O", 0.441, 0.2573, 0.9296], ["O", 0.5939, 0.9405, 0.7035], ["Al", 0.3983, 0.5411, 0.5963], ["Y", 0.5618, 0.5218, 0.6669], ["O", 0.6773, 0.812, 0.4916], ["Al", 0.513, 0.3208, 0.8892], ["O", 0.3478, 0.3399, 0.5571], ["Y", 0.9972, 0.9122, 0.8297], ["Al", 0.8833, 0.1412, 0.8719], ["N", 0.5438, 0.6188, 0.875], ["O", 0.0829, 0.1037, 0.7168], ["O", 0.3349, 0.9727, 0.567]]}, "structure_after_r2scan": {"lattice_angstrom": [[12.272, 0.0, 0.0], [0.0, 12.272, 0.0], [0.0, 0.0, 34.343]], "sites_fractional": [["Ga", 0.0149, 0.0359, 0.454], ["Ga", 0.1975, 0.2315, 0.4422], ["Ga", 0.9431, 0.4605, 0.4356], ["Ga", 0.3024, 0.7492, 0.4554], ["Ga", 0.4718, 0.9733, 0.4656], ["Ga", 0.7744, 0.2657, 0.4446], ["Ga", 0.5263, 0.4919, 0.4441], ["Ga", 0.6901, 0.7217, 0.4447], ["Sb", 0.1154, 0.3845, 0.3991], ["Sb", 0.367, 0.1186, 0.4103], ["Sb", 0.1343, 0.875, 0.4135], ["Sb", 0.3871, 0.6186, 0.4029], ["Sb", 0.6326, 0.364, 0.3982], ["Sb", 0.8795, 0.1206, 0.4006], ["Sb", 0.6061, 0.8839, 0.4043], ["Sb", 0.8629, 0.637, 0.4049], ["Ga", 0.9972, 0.248, 0.3554], ["Ga", 0.2516, 0.9988, 0.3606], ["Ga", 0.0085, 0.7597, 0.361], ["Ga", 0.2533, 0.5047, 0.3568], ["Ga", 0.4893, 0.2385, 0.3592], ["Ga", 0.747, 0.996, 0.3577], ["Ga", 0.4996, 0.7507, 0.3564], ["Ga", 0.7509, 0.5013, 0.3565], ["Sb", 0.125, 0.125, 0.3127], ["Sb", 0.375, 0.375, 0.3127], ["Sb", 0.125, 0.625, 0.3127], ["Sb", 0.375, 0.875, 0.3127], ["Sb", 0.625, 0.125, 0.3127], ["Sb", 0.875, 0.375, 0.3127], ["Sb", 0.625, 0.625, 0.3127], ["Sb", 0.875, 0.875, 0.3127], ["Ga", 0.0, 0.0, 0.268], ["Ga", 0.25, 0.25, 0.268], ["Ga", 0.0, 0.5, 0.268], ["Ga", 0.25, 0.75, 0.268], ["Ga", 0.5, 0.0, 0.268], ["Ga", 0.75, 0.25, 0.268], ["Ga", 0.5, 0.5, 0.268], ["Ga", 0.75, 0.75, 0.268], ["Sb", 0.125, 0.375, 0.2233], ["Sb", 0.375, 0.125, 0.2233], ["Sb", 0.125, 0.875, 0.2233], ["Sb", 0.375, 0.625, 0.2233], ["Sb", 0.625, 0.375, 0.2233], ["Sb", 0.875, 0.125, 0.2233], ["Sb", 0.625, 0.875, 0.2233], ["Sb", 0.875, 0.625, 0.2233], ["Ga", 0.0, 0.25, 0.1787], ["Ga", 0.25, 0.0, 0.1787], ["Ga", 0.0, 0.75, 0.1787], ["Ga", 0.25, 0.5, 0.1787], ["Ga", 0.5, 0.25, 0.1787], ["Ga", 0.75, 0.0, 0.1787], ["Ga", 0.5, 0.75, 0.1787], ["Ga", 0.75, 0.5, 0.1787], ["Sb", 0.125, 0.125, 0.134], ["Sb", 0.375, 0.375, 0.134], ["Sb", 0.125, 0.625, 0.134], ["Sb", 0.375, 0.875, 0.134], ["Sb", 0.625, 0.125, 0.134], ["Sb", 0.875, 0.375, 0.134], ["Sb", 0.625, 0.625, 0.134], ["Sb", 0.875, 0.875, 0.134], ["Ga", 0.9975, 0.0033, 0.0876], ["Ga", 0.2551, 0.2536, 0.0874], ["Ga", 0.0023, 0.4974, 0.0883], ["Ga", 0.2518, 0.7507, 0.0878], ["Ga", 0.5015, 0.0003, 0.0881], ["Ga", 0.7496, 0.2489, 0.0864], ["Ga", 0.4936, 0.4991, 0.0888], ["Ga", 0.7517, 0.7514, 0.091], ["Sb", 0.1331, 0.3799, 0.0417], ["Sb", 0.3795, 0.1268, 0.0413], ["Sb", 0.1301, 0.8846, 0.0433], ["Sb", 0.3673, 0.6175, 0.0421], ["Sb", 0.6047, 0.3617, 0.0437], ["Sb", 0.8753, 0.1249, 0.0379], ["Sb", 0.6198, 0.863, 0.0464], ["Sb", 0.8758, 0.6287, 0.0464], ["Ga", 0.041, 0.2314, 0.9951], ["Ga", 0.2388, 0.0213, 0.9957], ["Ga", 0.975, 0.784, 0.0049], ["Ga", 0.206, 0.5445, 0.9926], ["Ga", 0.5136, 0.2136, 0.9841], ["Ga", 0.7539, 0.9676, 0.9992], ["Ga", 0.5203, 0.7128, 0.9997], ["Ga", 0.7195, 0.5169, 0.0121], ["O", 0.2891, 0.0535, 0.496], ["O", 0.6494, 0.3702, 0.9062], ["O", 0.8759, 0.8857, 0.9866], ["O", 0.7764, 0.1274, 0.7525], ["Y", 0.2866, 0.1573, 0.927], ["Y", 0.8742, 0.853, 0.9218], ["O", 0.9986, 0.5612, 0.8039], ["N", 0.3989, 0.8379, 0.487], ["O", 0.2224, 0.9702, 0.65], ["O", 0.8117, 0.1636, 0.8278], ["O", 0.2309, 0.6551, 0.4899], ["Y", 0.9597, 0.1526, 0.6109], ["Y", 0.5372, 0.7012, 0.5214], ["Al", 0.5148, 0.7528, 0.6211], ["O", 0.2556, 0.2827, 0.4903], ["O", 0.1692, 0.812, 0.825], ["N", 0.5508, 0.0399, 0.506], ["Al", 0.2032, 0.3343, 0.7619], ["Al", 0.7772, 0.7794, 0.7871], ["Al", 0.4576, 0.5351, 0.8478], ["O", 0.7414, 0.5162, 0.6324], ["N", 0.3263, 0.9995, 0.9527], ["O", 0.0015, 0.5465, 0.7156], ["Al", 0.1423, 0.5755, 0.7244], ["Y", 0.0311, 0.3925, 0.9046], ["Al", 0.5374, 0.965, 0.6613], ["O", 0.086, 0.5678, 0.8797], ["Y", 0.7091, 0.3595, 0.5962], ["Al", 0.6224, 0.8292, 0.9307], ["O", 0.6194, 0.3368, 0.7623], ["Y", 0.9624, 0.2607, 0.5128], ["N", 0.5851, 0.5985, 0.7218], ["Y", 0.9981, 0.5153, 0.5591], ["O", 0.4688, 0.402, 0.4823], ["N", 0.0868, 0.1606, 0.4753], ["O", 0.2803, 0.8073, 0.907], ["O", 0.0532, 0.0645, 0.8138], ["O", 0.5299, 0.1191, 0.7561], ["O", 0.7274, 0.7331, 0.9121], ["O", 0.7794, 0.9457, 0.5522], ["Al", 0.1678, 0.5986, 0.63], ["O", 0.3357, 0.9674, 0.7191], ["Y", 0.0541, 0.2407, 0.699], ["Y", 0.1908, 0.3115, 0.5951], ["N", 0.856, 0.0898, 0.6614], ["O", 0.5887, 0.204, 0.8585], ["Y", 0.7869, 0.3333, 0.8609], ["Y", 0.8037, 0.7624, 0.5367], ["N", 0.5891, 0.8775, 0.8805], ["Al", 0.3062, 0.9283, 0.5167], ["O", 0.9655, 0.8328, 0.5389], ["Y", 0.664, 0.5428, 0.7827], ["O", 0.6862, 0.6281, 0.5579], ["O", 0.6421, 0.7106, 0.6419], ["Y", 0.0172, 0.761, 0.5981], ["N", 0.7377, 0.6902, 0.8265], ["Al", 0.9256, 0.9779, 0.5465], ["O", 0.916, 0.1289, 0.5502], ["O", 0.1088, 0.1465, 0.6476], ["O", 0.8472, 0.4239, 0.5594], ["O", 0.1842, 0.86, 0.5298], ["Y", 0.65, 0.1897, 0.795], ["Al", 0.8044, 0.2329, 0.6724], ["Y", 0.3215, 0.4381, 0.5106], ["N", 0.2584, 0.4921, 0.6083], ["O", 0.6227, 0.6065, 0.984], ["O", 0.8723, 0.8541, 0.6862], ["O", 0.4382, 0.3895, 0.8643], ["O", 0.8879, 0.3205, 0.7066], ["O", 0.2249, 0.4675, 0.743], ["O", 0.2384, 0.2568, 0.7188], ["O", 0.7878, 0.1782, 0.9049], ["O", 0.1404, 0.6793, 0.759], ["N", 0.543, 0.197, 0.5839], ["O", 0.9668, 0.2987, 0.955], ["N", 0.1978, 0.7478, 0.6162], ["Y", 0.5223, 0.99, 0.5679], ["Y", 0.5545, 0.242, 0.5155], ["O", 0.0581, 0.305, 0.7658], ["O", 0.4069, 0.5851, 0.5477], ["Al", 0.3935, 0.876, 0.9338], ["O", 0.6191, 0.5972, 0.4709], ["O", 0.4909, 0.5435, 0.7975], ["O", 0.8296, 0.7474, 0.6016], ["O", 0.64, 0.1565, 0.9658], ["Y", 0.8953, 0.6105, 0.8528], ["Y", 0.28, 0.8087, 0.6721], ["O", 0.2088, 0.3278, 0.887], ["Y", 0.7834, 0.9743, 0.7271], ["O", 0.9036, 0.6224, 0.5128], ["O", 0.9154, 0.9874, 0.4912], ["Y", 0.7276, 0.0099, 0.493], ["Al", 0.7318, 0.644, 0.6079], ["O", 0.5009, 0.4239, 0.6101], ["Y", 0.9325, 0.4433, 0.7647], ["O", 0.2523, 0.3193, 0.8093], ["Y", 0.3165, 0.9241, 0.8571], ["O", 0.5282, 0.7989, 0.573], ["Y", 0.6756, 0.5467, 0.9242], ["N", 0.657, 0.2612, 0.6622], ["O", 0.7163, 0.1892, 0.4865], ["Al", 0.5924, 0.1493, 0.6325], ["Y", 0.1295, 0.7123, 0.9137], ["O", 0.7712, 0.4481, 0.9685], ["O", 0.6482, 0.3738, 0.5365], ["O", 0.4511, 0.8546, 0.6488], ["O", 0.7981, 0.4341, 0.8058], ["Y", 0.9679, 0.7495, 0.7324], ["N", 0.629, 0.0043, 0.6224], ["O", 0.0759, 0.3592, 0.5477], ["O", 0.3728, 0.908, 0.798], ["Y", 0.2379, 0.8451, 0.7615], ["Y", 0.4895, 0.9484, 0.7539], ["N", 0.0172, 0.5807, 0.6203], ["N", 0.9783, 0.2583, 0.8655], ["O", 0.1161, 0.8431, 0.7078], ["Y", 0.1567, 0.6263, 0.8221], ["Y", 0.7975, 0.9351, 0.6258], ["O", 0.9747, 0.7656, 0.875], ["O", 0.1717, 0.1478, 0.5618], ["N", 0.9891, 0.9617, 0.6017], ["Y", 0.2992, 0.1056, 0.6798], ["O", 0.4427, 0.4245, 0.6988], ["Al", 0.2958, 0.3914, 0.8525], ["Y", 0.9375, 0.4611, 0.6576], ["Al", 0.4379, 0.2948, 0.5987], ["O", 0.2128, 0.5932, 0.6804], ["Y", 0.5389, 0.2647, 0.7146], ["O", 0.4798, 0.101, 0.6677], ["Y", 0.1399, 0.1982, 0.8424], ["O", 0.3054, 0.5342, 0.8419], ["O", 0.3524, 0.7387, 0.731], ["N", 0.4999, 0.7962, 0.9567], ["O", 0.1015, 0.6579, 0.5501], ["O", 0.9151, 0.9918, 0.8806], ["N", 0.8649, 0.3751, 0.4698], ["O", 0.0085, 0.7552, 0.9535], ["Y", 0.2768, 0.4099, 0.6744], ["Y", 0.0627, 0.7392, 0.4981], ["Y", 0.7795, 0.2767, 0.9576], ["O", 0.8656, 0.3031, 0.6293], ["Y", 0.0347, 0.9775, 0.6756], ["O", 0.7999, 0.6718, 0.7479], ["Y", 0.1826, 0.983, 0.5897], ["O", 0.3352, 0.2649, 0.6357], ["Y", 0.2666, 0.7138, 0.5573], ["Al", 0.2053, 0.1579, 0.5117], ["O", 0.4492, 0.6273, 0.6286], ["Y", 0.6186, 0.0646, 0.9047], ["Al", 0.6351, 0.7291, 0.8639], ["O", 0.8599, 0.4731, 0.8906], ["Y", 0.6756, 0.7438, 0.7084], ["O", 0.708, 0.9416, 0.946], ["Y", 0.9375, 0.1506, 0.7791], ["Y", 0.4167, 0.5754, 0.7423], ["O", 0.6709, 0.8539, 0.7638], ["O", 0.1003, 0.3704, 0.656], ["O", 0.2468, 0.0855, 0.8716], ["N", 0.9008, 0.8648, 0.7776], ["Y", 0.7566, 0.4901, 0.5111], ["N", 0.4803, 0.9377, 0.89], ["O", 0.1567, 0.1482, 0.9751], ["O", 0.4577, 0.2361, 0.93], ["O", 0.6136, 0.9215, 0.7006], ["Al", 0.4003, 0.5247, 0.596], ["Y", 0.571, 0.5171, 0.6641], ["O", 0.6831, 0.801, 0.4921], ["Al", 0.5301, 0.3032, 0.8902], ["O", 0.3542, 0.3325, 0.5588], ["Y", 0.0019, 0.9009, 0.8314], ["Al", 0.8899, 0.1323, 0.8722], ["N", 0.5587, 0.6041, 0.8761], ["O", 0.02, 0.0832, 0.726], ["O", 0.3487, 0.9494, 0.5657]]}, "definitions": "The barrier for holes is the channel's valence edge less the insulator's, and that for electrons is the insulator's conduction edge less the channel's. By our own rule, the glass's valence edge passes over one filled level for every 20 anions, which in oxides usually puts it 0.2 to 0.7 eV under the highest, and with nitrogen can put it further. Its conduction edge passes over up to as many empty levels that are spread over fewer than ten atoms.", "run_times": ["r²SCAN and HSE06 on the channel's crystal in our DFT code (8 atoms): 64 s on 16 vCPUs (AMD EPYC).", "melt, quench and vibrations of the glass with PET-MAD, 6 runs (104 atoms): 1,314 to 2,002 s each on 4 vCPUs (AMD EPYC, Intel Xeon).", "r²SCAN relaxation of the glass in our DFT code, 6 runs (104 atoms): 103 to 409 s each on 16 vCPUs (AMD EPYC, Intel Xeon).", "levels of the glass in our DFT code, once with HSE06 and twice with dielectric-dependent PBE0, 6 runs (104 atoms): 169 to 601 s each on 16 vCPUs (AMD EPYC, Intel Xeon).", "melt and quench of the insulator on the channel with PET-MAD, 10 runs (262 atoms): 1,198 to 1,635 s each on 16 vCPUs (AMD EPYC).", "r²SCAN relaxation of the stack in our DFT code, 10 runs (262 atoms): 307 to 799 s each on 16 vCPUs (AMD EPYC, Intel Xeon)."]}